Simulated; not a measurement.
{"reaction": "Hf(OMe)3(OiPr) → Hf(OH)(OMe)3 + propene", "what": "Loss of an alkene from OiPr in isopropoxotrimethoxohafnium, in the gas", "ligands": {"OMe": "methoxo", "OiPr": "isopropoxo", "OH": "hydroxo"}, "about": "Each species is calculated as one uncharged molecule in vacuum, in its lowest form found, whatever its form in a real solid, liquid or vapour. Molecules are chosen to fill series, and some have never been made.", "series": ["Loss of an alkene from OiPr in M(OMe)3(OiPr), in the gas", "Loss of an alkene from X in Hf(OMe)3X, in the gas", "Loss of an alkene from OiPr in Hf(OiPr)Z3, in the gas"], "method": {"program": "The DFT code, in Gaussian basis sets, with all electrons and scalar relativity (X2C).", "structures": "Shapes, conformers and spins were searched with the learned potential OrbMol-v2. The lowest few of each spin were then relaxed in PBE0-D3(BJ), which also gave the harmonic vibrations. That used x2c-TZVPPall on C and H, and the energies' basis on other atoms.", "energies": "Single points on those structures, each with a search for lower electronic states, in x2c-TZVPPall (quadruple zeta from K on) with added diffuse functions, and with no counterpoise correction. Open shells are unrestricted, and so is a singlet where that lowers it. Each species has the spin that is lowest in ωB97M-V, which is the main method. ωB97M(2) is a double hybrid.", "CCSD(T)": "On restricted Hartree–Fock orbitals, in x2c-TZVPPall, plus MP2's change on going to x2c-QZVPPall with added diffuse functions. Hf to Hg instead have cc-pwCVTZ-PP and cc-pwCVQZ-PP, with core potentials. The valence is correlated, with any shells just under it, and the rest is frozen. It isn't extrapolated to a complete basis.", "thermal_terms": "An ideal gas at 1 bar, of rigid rotors with PBE0-D3(BJ)'s unscaled harmonic vibrations. The entropy of modes under about 100 cm⁻¹ is damped by Grimme's formula. Only one conformer counts, so entropies and free energies of floppy molecules are rough. All the methods share these terms, and the spin–orbit shift.", "charges_and_bond_orders": "Intrinsic charges and spin populations come from the DFT code's own form of intrinsic atomic orbitals, and bond orders are Wiberg–Mayer indices in similar orbitals.", "spin_orbit_coupling": "Its shift is that of self-consistent two-component PBE0, in a triple-zeta basis with spin–orbit core potentials on heavy atoms. A light degenerate radical has its first-order lowering instead, and a free F, Cl or Br atom has its hydride's shift plus that lowering (an atom's from the DFT code's built-in PBE atom)."}, "check_against_measurements": "This kind of step is unchecked, as the check had no such case. On 16 measured enthalpies of reductive elimination (of H2, CH4, SiH4 or a halogen, mostly from groups 13 and 14), ωB97M-V is off by a mean of 11 kJ/mol (3.7%), and passes the marks that were set beforehand.", "check_of_the_search": "Of 139 random reactions that were searched again, with 2.5 times the effort and other random starts, 0 of 263 species and 2 of 32 saddles came out over 4 kJ/mol lower. The largest fall in a barrier was 41 kJ/mol (13%). The reaction enthalpies moved by a mean of 0.1 kJ/mol (0.04%). That leaves out 1 whose repeat hadn't ended.", "products_less_reactants": {"enthalpy_at_298_K_kJ_per_mol": {"ωB97M-V": 66.5, "PBE0-D3(BJ)": 76.7, "r²SCAN-D4": 71.5, "ωB97M(2)": 71.3, "CCSD(T)": 66.6}, "agreement": "The 5 values agree on its sign. They span 10 kJ/mol, or 15% of ωB97M-V's.", "its_parts_kJ_per_mol": {"ωB97M-V electronic energy": 78.8, "spin–orbit shift": 0.0, "PBE0-D3(BJ) zero-point energy": -15.9, "heating to 298 K": 3.5}, "PBE0-D3(BJ)_entropy_at_298_K_J_per_mol_K": 190, "ωB97M-V_Gibbs_energy_at_1_bar_kJ_per_mol": {"298 K": 10, "500 K": -31, "700 K": -73}, "D3(BJ)_dispersion's_part_of_PBE0's_value_kJ_per_mol": 10.7}, "barrier": {"path": "One step, in the reactant's spin, in which a hydrogen moves from the alkyl group's second carbon to the ligand's donor atom, whose bond to that group breaks. No other mechanism was searched, and one may be faster.", "search": "It's the lowest found in 48 tries with the learned potential OrbMol-v2, refined in PBE0-D3(BJ). It was followed downhill to both sides in PBE0-D3(BJ) too.", "check_against_measurements": "This kind of step is unchecked, as the check had no such case. A check on 9 measured activation energies (of β-hydride elimination from alkyls of B, Al and Ga, and of the decay of SiH4, Si2H6 and GeH4) missed its marks, as only 5 gave a saddle in PBE0. With ωB97M-V added for such saddles, 9 of the same cases give one, and ωB97M-V is off by a mean of 10 kJ/mol (6.3%), and most on Si2H6, whose saddle lies under its products. Its changes between like molecules are 83% off, and too few are clear for a verdict.", "from_the_separate_reactants_to_the_saddle_without_tunnelling": {"enthalpy_at_298_K_kJ_per_mol": {"ωB97M-V": 266.5, "PBE0-D3(BJ)": 260.7, "r²SCAN-D4": 243.9, "ωB97M(2)": 266.0, "CCSD(T)": 272.9}, "agreement": "The 5 values agree on its sign. They span 29 kJ/mol, or 11% of ωB97M-V's.", "its_parts_kJ_per_mol": {"ωB97M-V electronic energy": 287.3, "spin–orbit shift": -0.1, "PBE0-D3(BJ) zero-point energy": -20.8, "heating to 298 K": 0.2}, "PBE0-D3(BJ)_entropy_at_298_K_J_per_mol_K": 3, "ωB97M-V_Gibbs_energy_at_1_bar_kJ_per_mol": {"298 K": 266, "500 K": 265, "700 K": 263}, "D3(BJ)_dispersion's_part_of_PBE0's_value_kJ_per_mol": -1.9}, "saddle_in_PBE0-D3(BJ)": {"imaginary_wavenumber_cm⁻¹": 1821, "breaking": [{"bond": "C–H", "length_Å": 1.314, "order": 0.44}, {"bond": "O–C", "length_Å": 2.013, "order": 0.35}], "forming": [{"bond": "O–H", "length_Å": 1.342, "order": 0.31}], "moving_hydrogen's_intrinsic_charge_e": 0.34, "centre's_intrinsic_charge_e": 1.56, "atoms_Å": "Hf 0.000 0.000 0.000; C 0.885 -1.310 -2.877; O 0.705 -0.618 -1.691; H 0.000 -1.238 -3.519; H 1.083 -2.372 -2.691; H 1.737 -0.905 -3.437; C 0.043 -2.323 2.334; O -0.049 -1.442 1.273; H -0.943 -2.504 2.778; H 0.700 -1.932 3.119; H 0.446 -3.288 2.006; C -3.007 1.340 -0.260; O -1.749 0.769 -0.203; H -3.710 0.807 0.389; H -2.976 2.387 0.062; H -3.403 1.313 -1.282; C 2.839 2.165 -1.465; C 2.990 2.153 0.006; C 2.761 3.287 0.806; O 1.234 1.358 0.586; H 2.104 2.907 -1.776; H 3.808 2.453 -1.890; H 2.564 1.188 -1.858; H 3.532 1.317 0.432; H 3.270 3.358 1.760; H 1.679 2.561 0.977; H 2.527 4.220 0.307"}}, "rates": {"method": "Transition-state theory for this one path, with no tunnelling or recrossing. It's capped where the step or its reverse would outrun the collisions of hard spheres 5 Å across. It's the forward rate alone, in the high-pressure limit, so a small molecule at a reactor's pressure can be far slower, and a surface far faster. The rates aren't checked against measurements, and an error of 10 kJ/mol changes one 8-fold at 300 °C. The methods share their entropies, whose error can be tenfold too, and isn't in the spread.", "200 °C": {"log10_of_the_rate_per_s": {"ωB97M-V": -16.2, "PBE0-D3(BJ)": -15.6, "r²SCAN-D4": -13.7, "ωB97M(2)": -16.2, "CCSD(T)": -16.9}, "spread_across_methods_in_powers_of_ten": 3.2, "in_ωB97M-V": {"set_by": "the saddle", "ΔH_kJ_per_mol": 267, "log10_of_the_prefactor_of_exp(−ΔH/RT)_per_s": 13.3}}, "300 °C": {"log10_of_the_rate_per_s": {"ωB97M-V": -11.0, "PBE0-D3(BJ)": -10.5, "r²SCAN-D4": -8.9, "ωB97M(2)": -10.9, "CCSD(T)": -11.6}, "spread_across_methods_in_powers_of_ten": 2.6, "in_ωB97M-V": {"set_by": "the saddle", "ΔH_kJ_per_mol": 268, "log10_of_the_prefactor_of_exp(−ΔH/RT)_per_s": 13.4}}, "400 °C": {"log10_of_the_rate_per_s": {"ωB97M-V": -7.3, "PBE0-D3(BJ)": -6.8, "r²SCAN-D4": -5.5, "ωB97M(2)": -7.2, "CCSD(T)": -7.8}, "spread_across_methods_in_powers_of_ten": 2.3, "in_ωB97M-V": {"set_by": "the saddle", "ΔH_kJ_per_mol": 268, "log10_of_the_prefactor_of_exp(−ΔH/RT)_per_s": 13.5}}}, "species": [{"species": "Hf(OMe)3(OiPr)", "name": "isopropoxotrimethoxohafnium", "formula": "C6H16HfO4", "spin": "singlet", "starts_relaxed": {"by the learned potential": 40, "by DFT, until clearly higher": 3}, "in_PBE0-D3(BJ)": {"bonds_to_the_centre": [{"ligand": "OMe", "count": 3, "distances_Å": {"Hf–O": 1.916}, "bond_order": 0.96, "relaxed_force_constant_N_per_m": 406, "ligand's_intrinsic_charge_e": -0.39}, {"ligand": "OiPr", "count": 1, "distances_Å": {"Hf–O": 1.916}, "bond_order": 0.97, "relaxed_force_constant_N_per_m": 389, "ligand's_intrinsic_charge_e": -0.38}], "angles_degrees": {"O–Hf–O": [109, 110]}, "centre's_charge_e": {"intrinsic": 1.57, "Bader": 2.69}, "dipole_moment_D": 0.22, "highest_filled_level_eV": -7.45, "orbital_gap_eV": 7.18, "zero_point_energy_kJ_per_mol": 581.5, "entropy_at_298_K_J_per_mol_K": 598, "strongest_harmonic_infrared_bands_[cm⁻¹,km/mol]": [[488, 212], [1215, 596], [1230, 1374], [3000, 399], [3066, 243]], "atoms_Å": "Hf 0.000 0.000 0.000; C 0.312 -1.607 -2.865; O 0.169 -0.942 -1.660; H -0.608 -1.547 -3.456; H 0.541 -2.666 -2.701; H 1.125 -1.172 -3.457; C -0.077 -2.147 2.504; O -0.055 -1.250 1.451; H -0.063 -3.179 2.138; H -0.979 -2.014 3.110; H 0.793 -2.006 3.154; C -2.756 1.812 -0.026; O -1.610 1.038 -0.006; H -3.418 1.552 0.807; H -2.510 2.877 0.055; H -3.312 1.664 -0.959; C 1.928 3.451 0.756; C 2.512 2.062 0.579; C 3.216 1.578 1.833; O 1.504 1.165 0.224; H 1.203 3.452 1.574; H 2.711 4.177 0.988; H 1.419 3.770 -0.154; H 3.242 2.092 -0.241; H 4.039 2.244 2.100; H 3.618 0.575 1.682; H 2.514 1.544 2.669"}}, {"species": "Hf(OH)(OMe)3", "name": "hydroxotrimethoxohafnium", "formula": "C3H10HfO4", "spin": "singlet", "starts_relaxed": {"by the learned potential": 32, "by DFT, until clearly higher": 1}, "in_PBE0-D3(BJ)": {"bonds_to_the_centre": [{"ligand": "OH", "count": 1, "distances_Å": {"Hf–O": 1.934}, "bond_order": 0.96, "relaxed_force_constant_N_per_m": 250, "ligand's_intrinsic_charge_e": -0.43}, {"ligand": "OMe", "count": 3, "distances_Å": {"Hf–O": 1.913}, "bond_order": 0.97, "relaxed_force_constant_N_per_m": 408, "ligand's_intrinsic_charge_e": -0.39}], "angles_degrees": {"O–Hf–O": [108, 109, 110]}, "centre's_charge_e": {"intrinsic": 1.6, "Bader": 2.7}, "dipole_moment_D": 0.73, "highest_filled_level_eV": -7.57, "orbital_gap_eV": 7.24, "zero_point_energy_kJ_per_mol": 356.3, "entropy_at_298_K_J_per_mol_K": 524, "strongest_harmonic_infrared_bands_[cm⁻¹,km/mol]": [[492, 198], [1228, 1384], [3004, 366], [3070, 239], [4034, 176]], "atoms_Å": "Hf 0.000 0.000 0.000; O -0.523 0.358 -1.827; H -1.144 0.663 -2.478; C -1.215 -2.911 0.960; O -0.721 -1.680 0.563; H -1.836 -2.809 1.856; H -1.828 -3.357 0.170; H -0.398 -3.603 1.189; C 3.294 -0.101 0.097; O 1.911 -0.054 0.078; H 3.646 -1.055 0.505; H 3.703 0.705 0.716; H 3.701 0.007 -0.915; C -1.077 2.315 2.081; O -0.664 1.371 1.156; H -1.603 1.840 2.915; H -0.220 2.864 2.487; H -1.755 3.039 1.618"}}, {"species": "propene", "name": "propene", "formula": "C3H6", "smiles": "C=CC", "spin": "singlet"}], "run_times": ["search over shapes, conformers and spins, with the learned potential OrbMol-v2, 3 runs (9 to 27 atoms): 18 to 207 s each on 4 vCPUs (AMD EPYC).", "PBE0-D3(BJ) relaxations and vibrations, in the DFT code (27 atoms): 578 s on 16 vCPUs (AMD EPYC).", "single points in four functionals, with PBE0's charges and bond orders, in the DFT code, 2 runs (27 atoms): 174 to 175 s each on 16 vCPUs (AMD EPYC).", "PBE0-D3(BJ) relaxations and vibrations, in the DFT code (18 atoms): 213 s on 8 vCPUs (AMD EPYC).", "single points in four functionals, with PBE0's charges and bond orders, in the DFT code (18 atoms): 90 s on 8 vCPUs (AMD EPYC).", "PBE0-D3(BJ) relaxations and vibrations, in the DFT code (9 atoms): 12 s on 4 vCPUs (AMD EPYC).", "single points in four functionals, with PBE0's charges and bond orders, in the DFT code (9 atoms): 27 s on 4 vCPUs (AMD EPYC).", "PBE0 single points without and with spin–orbit coupling, in the DFT code, 3 runs (18 to 27 atoms): 9 to 26 s each on 8 vCPUs (AMD EPYC).", "CCSD(T) in a triple-zeta basis, and MP2 in a quadruple-zeta one, in the DFT code (27 atoms): 38 s on one H100.", "CCSD(T) in a triple-zeta basis, and MP2 in a quadruple-zeta one, in the DFT code (18 atoms): 240 s on 32 vCPUs (AMD EPYC).", "PBE0 single points without and with spin–orbit coupling, in the DFT code (9 atoms): 4 s on 4 vCPUs (AMD EPYC).", "CCSD(T) in a triple-zeta basis, and MP2 in a quadruple-zeta one, in the DFT code (9 atoms): 7 s on 8 vCPUs (AMD EPYC).", "search for the saddle point, with the learned potential OrbMol-v2 (27 atoms): 769 s on 4 vCPUs (AMD EPYC).", "PBE0-D3(BJ) saddle search and vibrations, in the DFT code (27 atoms): 1,066 s on 16 vCPUs (AMD EPYC).", "CCSD(T) in a triple-zeta basis, and MP2 in a quadruple-zeta one, in the DFT code (27 atoms): 49 s on one H200."]}